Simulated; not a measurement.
{"formula": "CaCuSb2", "space_group": "P4/nmm", "property": "Mössbauer parameters", "of": {"nucleus": "121Sb"}, "method": {"name": "r²SCAN", "program": "dft", "known_error": "In our tests its isomer shifts missed 16 measured ones by 0.5 mm/s on average, and its quadrupole couplings missed 83 measured ones of various elements, three of them Sb's, by 10% in the median."}, "notes": ["The parameters are for atoms at rest. Velocities are for the γ ray of 37.13 keV. The coupling is eQVzz, for the ground level's tabulated quadrupole moment Q of −543 mb (Stone, IAEA, INDC(NDS)-0833, 2021). A site's number counts its element's sites in the structure's order.", "The isomer shift is against InSb, from the density at the nucleus by a straight line that is fitted to the measured shifts of 16 sites. In our tests that line put InSb itself at +0.47 mm/s, and not at zero. How well it ranks similar crystals hasn't been tested.", "Spin–orbit coupling is left out, which can move the gradients at and beside Sb. In our tests it moved some heavy elements' by next to nothing, and Bi's in Bi₂Se₃ by over half."], "caution": "Some of these results are doubtful; see the notes after them.", "structure": {"origin_choice": 2, "cell": {"a": 4.352, "c": 10.141}, "sites": [["Ca", "2c", 0.25, 0.25, 0.2455], ["Cu", "2a", 0.75, 0.25, 0], ["Sb", "2b", 0.75, 0.25, 0.5], ["Sb", "2c", 0.25, 0.25, 0.8571]], "relaxed_in": "r²SCAN", "starting_structure": "a calculated one from the Alexandria database"}, "values": {"sites": {"Sb1": {"isomer_shift_mm_per_s": -1.65, "quadrupole_coupling_mm_per_s": 16.21, "Vzz_1e21_V_per_m2": -37.0, "asymmetry": 0, "Vzz_axis": "along c"}, "Sb2": {"isomer_shift_mm_per_s": 0.7, "quadrupole_coupling_mm_per_s": -3.45, "Vzz_1e21_V_per_m2": 7.86, "asymmetry": 0, "Vzz_axis": "along c"}}, "mean_isomer_shift_mm_per_s": -0.47}, "ground_state": {"method": "r²SCAN", "program": "dft", "energy_above_hull_meV_per_atom": 44, "magnetic_order": "none"}, "notes_on_the_results": {"notes": ["At Sb2, a coarser mesh of k-points changes the quadrupole coupling by 0.23 mm/s.", "By Löwdin's projections, Sb1's valence shell holds 1.72 s and 3.44 p electrons, of which the p orbital along the axis of Vzz holds 1.44 electrons, and the two across it 1.00 each on average; Sb2's valence shell holds 1.64 s and 3.99 p electrons, of which the p orbital along the axis of Vzz holds 1.28 electrons, and the two across it 1.36 each on average. These counts move charge from anions to cations, so they compare only between sites with like neighbours, and to about 0.03 electron. In our tests such counts followed large changes of a gradient, but not always those of about 10%. In a few test crystals an s electron was worth about −19 mm/s of shift, and a p electron +1."]}, "run_times": {"this_property": ["r²SCAN single point with electric field gradients (8 atoms, 2,028 k-points): 14 s on 16 vCPUs (AMD EPYC).", "r²SCAN single point with electric field gradients (8 atoms, 968 k-points): 25 s on 4 vCPUs (AMD EPYC).", "r²SCAN single point (8 atoms, 486 k-points): 23 s on 4 vCPUs (AMD EPYC).", "Together these used 6.9 vCPU-minutes."]}}